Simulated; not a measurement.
{"formula": "Sc8O3N5", "space_group": "R-3m", "property": "relaxed structure and formation energy", "method": {"name": "r²SCAN", "program": "dft", "known_error": "On compounds other than oxides and halides in our tests, it missed measured formation enthalpies by 0.06 eV per atom and volumes by 1.6% on average. Its competing phases and elements may have used one too. Put on one zero, their energies agreed within 0.13 meV per atom in nine of ten, but about one magnetic run in fifty ended in another state."}, "notes": ["A learned potential took the relaxation's first steps, and DFT finished it. No distortion of lower symmetry was looked for, except any that an order of spins or orbitals brings, so the crystal may be unstable against one.", "The hull is built from a list of measured and predicted phases of these elements, in the same method. Most of those were relaxed by a learned potential and then loosely by DFT, which in a few left the potential's cell as it was.", "In our tests the cohesive energies of 22 transition metals missed by 0.4 eV per atom on average, and a compound carries its elements' errors in proportion.", "The states at the Fermi level are averaged over about 0.1 eV.", "A label such as Sc1 counts that element's sites, in the structure's order.", "The formation energy is relative to hcp Sc (ferromagnetic in r²SCAN, unlike the real metal; the moments lower that metal by about 40 meV per Sc atom), O₂ molecules and N₂ molecules.", "Our list of phases has no other structure of this formula, so none was compared."], "structure": {"cell": {"a": 6.325, "c": 15.513}, "sites": [["Sc", "6c", 0, 0, 0.2536], ["Sc", "18h", 0.1644, 0.8356, 0.5856], ["O", "9d", 0.5, 0, 0.5], ["N", "3a", 0, 0, 0], ["N", "3b", 0, 0, 0.5], ["N", "9e", 0.5, 0, 0]], "relaxed_in": "r²SCAN", "before_relaxation": {"source": "a guess, made by putting other elements into another crystal's structure, and relaxing or resizing it with learned potentials", "space_group": "R-3m", "cell": {"a": 6.315, "c": 15.491}, "sites": [["Sc", "6c", 0, 0, 0.2541], ["Sc", "18h", 0.1644, 0.8356, 0.5856], ["O", "9d", 0.5, 0, 0.5], ["N", "3a", 0, 0, 0], ["N", "3b", 0, 0, 0.5], ["N", "9e", 0.5, 0, 0]]}}, "values": {"formation_energy_eV_per_atom": -2.645, "energy_above_hull_meV_per_atom": 0, "cohesive_energy_eV_per_atom": 6.69, "band_gap_eV": 0.0, "states_at_fermi_level_per_eV_per_atom": 0.24, "unenhanced_sommerfeld_coefficient_mJ_per_K2_per_mol_of_atoms": 0.56, "density_g_per_cm3": 4.43, "volume_Å3_per_atom": 11.2, "magnetic_order": "none", "dimensions_of_bonding": 3, "is_polar": false, "nearest_neighbours_Å": {"Sc–N": 2.21, "Sc–O": 2.27}, "neighbours": {"Sc1": "3 N at 2.21 Å and 3 O at 2.27 Å [ScN₃O₃ octahedron]", "Sc2": "4 N (2 at 2.21 and 2 at 2.24 Å) and 2 O at 2.27 Å [ScN₄O₂ octahedron]", "O": "6 Sc at 2.27 Å", "N1": "6 Sc at 2.24 Å", "N2": "6 Sc at 2.24 Å", "N3": "6 Sc at 2.21 Å"}, "shortest_distances_of_other_pairs_Å": {"Sc–Sc": 3.08}, "lowest_mixture_of_other_formulas": [{"formula": "Sc3ON2", "space_group": "Immm", "share_of_atoms": 0.75, "formation_energy_eV_per_atom": -2.604, "structure_is_from": "Alexandria"}, {"formula": "Sc2ON", "space_group": "R-3m", "share_of_atoms": 0.25, "formation_energy_eV_per_atom": -2.767, "structure_is_by_analogy": true}], "energy_above_that_mixture_meV_per_atom": 0}, "notes_on_the_results": {"notes": ["Through its 3 O and 3 N, Sc1 shares edges with 12 Sc, and corners with 6 Sc (Sc–N/O–Sc 180°). Through its 2 O and 4 N, Sc2 shares edges with 12 Sc, and corners with 6 Sc (Sc–N/O–Sc 180°).", "The relaxed crystal is itself among the listed phases, one built by analogy with a form of Sc₈CO₃N₄.", "No lower state came from starting with parallel spins."]}, "run_times": {"relaxation_and_ground_state": ["The learned potential PET-MAD, first guess at the structure, which DFT may not use (16 atoms): 21 s on 4 vCPUs (Intel Xeon).", "r²SCAN single point, 4 runs (16 atoms): from 12 s (6×6×6 k-mesh, light settings) to 19 s (6×6×6 k-mesh, spin-polarised, light settings) on 4 vCPUs (AMD EPYC), summing to 64 s.", "r²SCAN single point (16 atoms, 8×8×8 k-mesh): 9 s on 16 vCPUs (AMD EPYC).", "r²SCAN relaxation (16 atoms, 6×6×6 k-mesh, 5 steps): 12 s on 16 vCPUs (AMD EPYC).", "r²SCAN single point with band energies (16 atoms, 320 k-points, bands at 162 k-points): 12 s on 16 vCPUs (AMD EPYC).", "Together these used 14 vCPU-minutes."]}}